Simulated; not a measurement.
{"formula": "WMo2Al", "space_group": "Ama2", "property": "surface energy and work function", "of": {"face": "(0 1 0)", "terminations": ["2 Al, with WMo at 0.88 Å beneath it as cut", "WMo, with 2 Mo at 0.88 Å beneath it as cut"]}, "method": {"name": "r²SCAN on a slab", "program": "dft", "known_error": "In our r²SCAN tests, work functions were 0.2 eV too low on average and up to 0.7 (37 faces of 16 crystals), and five elements' mean surface energies within 21% of measurement; compounds' are untested."}, "notes": ["The surface stress is rough: in our test on one face of a metal, it went from 0.8 to 1.9 N/m with the mesh and the thickness.", "The cut breaks 23.1 Mo–Al (2.76 to 2.77 Å), 17.3 W–Mo (2.49 to 3.05 Å), 11.6 Mo–Mo (3.03 Å) and 11.6 W–Al (2.77 to 2.78 Å) bonds per nm², for the two new faces together.", "The slab's two sides differ, so its energy and stress are their means, and any pair of numbers is in the order of the terminations.", "The slab is bare and stoichiometric. A learned potential (PET-OMat) chose its cut and starting positions, from which r²SCAN relaxed it, with its middle held. A reconstruction may have been missed, and no other thickness was tried.", "The values leave out spin–orbit coupling."], "values": {"mean_surface_energy_J_per_m2": 3.12, "work_function_eV": [4.28, 3.94], "mean_tensile_surface_stress_averaged_over_directions_N_per_m": 3.7, "outer_atoms_move_out_from_slab_middle_A": [{"Al": -0.12}, {"W": -0.14, "Mo": -0.1}]}, "structure": {"cell": {"a": 4.931, "b": 7.024, "c": 7.024}, "sites": [["W", "4b", 0.25, 0.1237, 0], ["Mo", "4a", 0, 0, 0.3731], ["Mo", "4b", 0.25, 0.3746, 0.2506], ["Al", "4b", 0.25, 0.2483, 0.6247]], "relaxed_in": "r²SCAN", "starting_structure": "a calculated one from the Open Quantum Materials Database", "slab": {"atoms": 24, "thickness_A": 10.5, "surface_cell": {"a": 4.93, "b": 7.02, "gamma": 90.0}}}, "ground_state": {"method": "r²SCAN", "program": "dft", "energy_above_hull_meV_per_atom": 8, "magnetic_order": "none"}, "notes_on_the_results": {"notes": ["Another cut of this face gives 3.07 J/m²."]}, "run_times": {"this_property": ["The learned potential PET-OMat, first guess at the structure, which DFT may not use (8 atoms): 9 s on 4 vCPUs (AMD EPYC).", "The learned potential PET-OMat, screening and relaxations of candidate slabs, 3 runs (at most 112 atoms): from 37 s (1 face) to 3.8 min (15 faces) on 16 vCPUs (AMD EPYC), summing to 5.5 min.", "r²SCAN relaxation in a fixed cell, 6 runs (cell with vacuum): from 45 s (24 atoms, 48 k-points, 8 steps) to 5.5 min (48 atoms, 36 k-points, 11 steps) on 16 vCPUs (Intel Xeon), summing to 14 min.", "r²SCAN single point, 11 runs: from 8 s (8 atoms, 1,694 k-points) to 3.8 min (48 atoms, 64 k-points, cell with vacuum) on 16 vCPUs, summing to 13 min.", "Together these used 8.7 vCPU-hours.", "These runs were for 6 cuts of its faces together."]}}